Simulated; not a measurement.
{"film": "amorphous Ta₂O₅", "guest": "Ti", "method": "Plane-wave PAW DFT in our DFT code, at Γ, in fixed periodic cells with one added atom of the guest. Many starts were proposed by a learned potential, and r²SCAN found every structure here, with a cutoff of 330 eV, coarse grids and a held total spin. Energies are single points at those structures, with a free spin and the program's search for lower electronic states, in r²SCAN, r²SCAN+rVV10 and PBEsol at 570 eV, and in HSE06 and DD-PBE0 at 510 eV. (The cutoffs are smooth, and the program's warnings quote their upper ends, 10% higher.) Another method may prefer another site, spin or path than r²SCAN's. DD-PBE0 is PBE0 with 1/ε∞ of exact exchange, here 0.23. A full shell with a wide gap was tested for a magnetic state only in r²SCAN. There is no spin–orbit coupling, and no thermal or zero-point term. A cell's highest filled and lowest empty Kohn–Sham levels are given where they lie at the guest, shifted for its images, which can put them outside the gap.", "cells": "The film is modelled by 6 periodic cells, with no surface, which were chosen from 8 for a low energy and a wide gap. First the learned potential PET-MAD-S 1.6 quenched them from the melt at a median rate of about 70 K/ps, with springs to keep hot anions from pairing. r²SCAN, in an earlier build of our DFT code, then aged each by keeping whichever of over 100 local disturbances lowered it, and r²SCAN+rVV10 relaxed it to zero stress. This record uses 3 of them.", "check_against_measurements": "We found no measured energy of solution or charge level to check these against. Ten ions' bonds in silica, two silicate glasses and As₂Se₃ were a mean of 3.7% from those in X-ray absorption, and mostly too long, which missed our mark of 3%. The measured ions have compensating charges nearby, which these lack, and six are in a glass of another composition.", "known_errors": "Cells scatter by a median 0.14 eV, and in 10 trials another seed's first search moved the stablest energy by a mean of 0.15 eV (each about 6% of a typical one), and at worst by 0.65 eV. In cells four times as large, 9 energies at charge +1 moved by a mean of 0.02 eV (about 1%), 16 at +2 by 0.10 eV (2%), and 10 at higher charges by 0.25 eV (5%), and at worst by 0.53 eV. About a tenth of charged sites have a potential that is centred away from the guest, and can be further off. VASP's r²SCAN, at the same structures, differed from 21 energies of solution by a mean of 0.04 eV (1.5%). A search twice as hard found a site over 0.1 eV lower for 16 of 81 charges, and ended that much higher for 3. Real films have rarer and deeper sites, and other defects, than a few small cells do, and their density may differ.", "film_alone": {"atoms_in_a_cell": {"O": 75, "Ta": 30}, "density_g_per_cm3": 7.82, "r²SCAN_permittivity_at_Γ_as_a_median_of_three_cells": {"static": 22.33, "optical": 4.35}, "gap_at_Γ_eV": {"r²SCAN": 3.74, "r²SCAN+rVV10": 3.73, "PBEsol": 3.27, "HSE06": 4.81, "DD-PBE0": 5.39}}, "definitions": "An energy of solution is that of moving one atom from its own crystal (hcp Ti, relaxed in each semilocal method on a dense mesh), or from the vacuum, to the lowest site found in a cell. Any electrons go to or from the middle of that method's gap. A real contact sets another Fermi level, and each eV higher adds the charge × 1 eV, so a negative energy needn't mean that the metal dissolves. A charge is the whole cell's, and needn't be the guest's oxidation state. Its images are corrected by Kumagai and Oba's scheme. Charges from 0 to +4 were tried. A learned potential relaxed over 100 starts in a cell, in its voids and its bonds, and at each charge r²SCAN relaxed the lowest few and some others. In cell 1 r²SCAN also started from low sites found there for Mn, Ir and Cr. In cell 2 r²SCAN also started from low sites found there for Hf, V and Ru. In cell 3 r²SCAN also started from low sites found there for W, Mo and Ge. The guest replaces no atom, so a slow reaction with the film could end lower. A charge has values only if r²SCAN leaves no loose electron, hole or spin in the film in at least half of the cells, though the film's own bonds may take up or give a pair of electrons. A level under 0 or over the gap lies in a band. Two of the film's atoms count as bonded up to 0.33 Å over their covalent radii's sum, unless both are Si, Ge, B or P and they share two or more N, O or C neighbours. A bond is listed as broken or made only if their distance also changes by over 0.5 Å, and a metal's contacts with metals, Si or Ge aren't listed.", "stablest_charge_at_mid-gap": {"r²SCAN": "+4", "r²SCAN+rVV10": "+4", "PBEsol": "+4", "HSE06": "+4", "DD-PBE0": "+4"}, "its_mean_energy_of_solution_eV": {"from_its_crystal": {"r²SCAN": -6.2, "r²SCAN+rVV10": -6.33, "PBEsol": -5.72}, "from_the_free_atom": {"r²SCAN": -10.85, "r²SCAN+rVV10": -11.2, "PBEsol": -11.55, "HSE06": -11.12, "DD-PBE0": -11.11}}, "references'_moments_μB": {"the_free_atom": {"r²SCAN": 4.0, "r²SCAN+rVV10": 4.0, "PBEsol": 4.0, "HSE06": 2.0, "DD-PBE0": 2.0}}, "mean_charge_levels_over_the_valence_edge_eV": {"r²SCAN": {"+4/+3": 2.94}, "r²SCAN+rVV10": {"+4/+3": 2.92}, "PBEsol": {"+4/+3": 2.82}, "HSE06": {"+4/+3": 3.55}, "DD-PBE0": {"+4/+3": 3.84}}, "methods_agree_on": {"the_stablest_charge": true, "the_sign_from_its_crystal": true, "the_sign_from_the_free_atom": true}, "by_charge": {"+3": {"mean_from_its_crystal_eV": {"r²SCAN": -5.13, "r²SCAN+rVV10": -5.27, "PBEsol": -4.54}, "mean_from_the_free_atom_eV": {"r²SCAN": -9.78, "r²SCAN+rVV10": -10.15, "PBEsol": -10.36, "HSE06": -9.98, "DD-PBE0": -9.97}, "r²SCAN_lowest_sites": {"cell 1": {"from_its_crystal_eV": -4.94, "charge_correction_in_that_eV": 0.68, "film's_bonds_changed": "none", "neighbours_Å": "O 1.88, O 1.93, O 2.00, O 2.06, O 2.15", "guest's_Bader_charge_e": 2.05, "cell's_moment_μB": 1.0, "guest's_Hirshfeld_moment_μB": 0.77, "highest_filled_level": {"over_the_film's_valence_edge_eV": 2.21, "share_on_the_guest": 0.71}, "atoms_within_3.6_Å_of_the_guest_xyz": "O -0.33 -1.74 -0.61; O -1.53 1.02 0.59; O 1.89 0.66 0.11; O -0.39 1.16 -1.65; O 0.39 0.01 2.12; Ta -1.42 0.48 2.46; Ta -1.65 2.62 -0.76; O 0.23 3.17 -0.23; O -2.44 -1.04 1.88; Ta 2.46 0.41 2.14; O 2.03 0.37 -2.74; Ta -1.31 -2.19 -2.30; O 2.65 -1.52 1.59; Ta 3.13 0.68 -1.35; O -0.60 -0.88 -3.32"}, "cell 2": {"from_its_crystal_eV": -5.09, "charge_correction_in_that_eV": 0.54, "film's_bonds_changed": {"broken": {"Ta–O": 6}, "made": {"Ta–O": 7}}, "neighbours_Å": "O 1.98, O 2.03, O 2.08, O 2.12, O 2.23, O 2.24", "guest's_Bader_charge_e": 2.07, "cell's_moment_μB": 1.0, "guest's_Hirshfeld_moment_μB": 0.88, "highest_filled_level": {"over_the_film's_valence_edge_eV": 2.2, "share_on_the_guest": 0.8}, "lowest_empty_level": {"over_the_film's_valence_edge_eV": 3.2, "share_on_the_guest": 0.48}, "atoms_within_3.6_Å_of_the_guest_xyz": "O 0.53 -1.90 0.11; O -1.46 0.56 -1.30; O -1.67 -1.03 0.69; O -0.85 1.30 1.44; O 1.32 0.01 1.80; O 0.54 1.91 -1.04; O 2.77 0.66 -0.58; Ta 0.60 1.74 2.58; Ta -2.53 0.08 2.05; Ta -1.21 2.64 -1.58; Ta -1.51 -2.96 0.24; O 1.78 2.53 1.28; O -0.97 -0.41 3.33"}, "cell 3": {"from_its_crystal_eV": -5.36, "charge_correction_in_that_eV": 0.61, "film's_bonds_changed": {"broken": {"Ta–O": 3}, "made": {"Ta–O": 2}}, "neighbours_Å": "O 1.82, O 1.85, O 1.90, O 2.02, O 2.06, O 2.35", "guest's_Bader_charge_e": 2.32, "cell's_moment_μB": 1.0, "guest's_Hirshfeld_moment_μB": 0.1, "atoms_within_3.6_Å_of_the_guest_xyz": "O 1.49 -0.94 0.46; O 1.10 1.34 -0.63; O -0.32 0.86 1.66; O -0.60 -1.63 -1.02; O -1.10 0.80 -1.55; O -1.92 -0.98 0.92; O 1.28 -0.57 -2.54; Ta 0.59 1.49 -2.48; Ta -1.59 -0.30 2.72; O -0.09 -1.71 2.69; Ta 0.38 -2.34 -2.46; O 2.35 0.92 2.32; Ta -2.59 -2.29 -0.31"}}}, "+4": {"mean_from_its_crystal_eV": {"r²SCAN": -6.2, "r²SCAN+rVV10": -6.33, "PBEsol": -5.72}, "mean_from_the_free_atom_eV": {"r²SCAN": -10.85, "r²SCAN+rVV10": -11.2, "PBEsol": -11.55, "HSE06": -11.12, "DD-PBE0": -11.11}, "r²SCAN_lowest_sites": {"cell 1": {"from_its_crystal_eV": -5.78, "charge_correction_in_that_eV": 0.96, "film's_bonds_changed": {"broken": {"Ta–O": 2}, "made": {"Ta–O": 3}}, "neighbours_Å": "O 1.83, O 1.84, O 1.86, O 1.88, O 2.12", "guest's_Bader_charge_e": 2.32, "cell's_moment_μB": 0, "lowest_empty_level": {"over_the_film's_valence_edge_eV": 3.0, "share_on_the_guest": 0.46}, "atoms_within_3.6_Å_of_the_guest_xyz": "O -0.34 -1.80 -0.01; O 1.50 0.45 0.98; O -1.24 0.76 1.15; O -0.78 1.14 -1.27; O 1.52 0.18 -1.46; O -0.67 -1.14 -2.62; O 0.09 2.99 0.44; Ta -1.83 2.45 -0.05; Ta 0.20 0.74 -2.99; Ta 3.05 0.53 -0.30; Ta -1.42 -2.47 -1.62; O 0.40 -0.13 3.26; Ta -1.41 0.30 3.15"}, "cell 2": {"from_its_crystal_eV": -6.27, "charge_correction_in_that_eV": 0.79, "film's_bonds_changed": {"broken": {"Ta–O": 15}, "made": {"Ta–O": 12}}, "neighbours_Å": "O 1.77, O 1.89, O 1.96, O 2.04, O 2.10, O 2.74", "guest's_Bader_charge_e": 2.32, "cell's_moment_μB": 0, "lowest_empty_level": {"over_the_film's_valence_edge_eV": 2.93, "share_on_the_guest": 0.55}, "atoms_within_3.6_Å_of_the_guest_xyz": "O 0.35 -0.98 -1.43; O 1.73 0.17 0.74; O 0.45 1.85 -0.47; O -1.77 0.80 -0.61; O -1.54 -1.00 1.01; O -1.21 1.32 2.08; O 0.42 -2.83 1.04; Ta 2.44 1.87 0.28; Ta -1.34 2.79 -0.74; Ta -3.20 -0.58 -0.41; O 1.30 2.45 1.96; O -2.54 -1.77 -1.62; Ta 0.27 -1.05 -3.40"}, "cell 3": {"from_its_crystal_eV": -6.56, "charge_correction_in_that_eV": 1.0, "film's_bonds_changed": {"broken": {"Ta–O": 3}, "made": {"Ta–O": 2}}, "neighbours_Å": "O 1.82, O 1.88, O 1.88, O 2.00, O 2.03, O 2.33", "guest's_Bader_charge_e": 2.35, "cell's_moment_μB": 0, "atoms_within_3.6_Å_of_the_guest_xyz": "O 1.11 1.31 -0.62; O -0.27 0.81 1.67; O 1.56 -0.97 0.40; O -1.06 0.71 -1.54; O -0.54 -1.69 -0.98; O -1.86 -1.03 0.95; O 1.32 -0.63 -2.52; Ta 0.63 1.43 -2.49; Ta -1.53 -0.37 2.75; O -0.03 -1.78 2.72; Ta -2.47 -2.36 -0.29; O 2.38 0.81 2.35; Ta 0.43 -2.41 -2.45"}}}}, "charges_with_no_value": {"0": "In r²SCAN an electron lies in the film, away from the guest, in most or all of the cells.", "+1": "In r²SCAN an electron lies in the film, away from the guest, in most or all of the cells.", "+2": "In r²SCAN an electron lies in the film, away from the guest, in most or all of the cells."}, "doubts": ["Some of these results are doubtful; see the notes after them."], "notes_on_the_results": {"doubts": ["At charge +3 in cell 3, in r²SCAN, r²SCAN+rVV10, PBEsol, HSE06 and DD-PBE0, an electron lies in the film, away from the guest."]}, "run_times": ["the guest's starting places, by geometry alone, 3 runs: 5 to 7 s each on 4 vCPUs (AMD EPYC 9755).", "relaxations with a learned potential, and not DFT, 30 runs (106 atoms): 3 to 16 s each on one shared H100.", "relaxations at each charge, in r²SCAN at the searches' cutoff, in our DFT code, 3 runs (106 atoms): 126 to 163 s each on one H100.", "relaxations at each charge, in r²SCAN at the searches' cutoff, in our DFT code, 11 runs (106 atoms): 229 to 1,469 s each on 4 vCPUs (AMD EPYC 9755).", "single points in r²SCAN, then r²SCAN+rVV10, then PBEsol, with the search for lower states, in our DFT code, 12 runs (105 to 106 atoms): 105 to 797 s each on 8 vCPUs (AMD EPYC, AMD EPYC 9755).", "single points in HSE06, then DD-PBE0, with the search for lower states, in our DFT code, 3 runs (105 atoms): 15 to 18 s each on one H200.", "relaxations of the film with the guest taken out, in r²SCAN at the searches' cutoff, in our DFT code, 6 runs (105 atoms): 216 to 776 s each on 4 vCPUs (AMD EPYC 9755).", "single points in HSE06, then DD-PBE0, with the search for lower states, in our DFT code, 9 runs (106 atoms): 18 to 73 s each on one H100.", "single points in r²SCAN, with the search for lower states, in our DFT code, 5 runs (105 atoms): 127 to 362 s each on 8 vCPUs (AMD EPYC 9755).", "the free atom in r²SCAN, in our DFT code (1 atoms): 245 s on 8 vCPUs (AMD EPYC).", "the free atom in r²SCAN+rVV10, in our DFT code (1 atoms): 95 s on 8 vCPUs (AMD EPYC).", "the free atom in PBEsol, in our DFT code (1 atoms): 60 s on 8 vCPUs (AMD EPYC).", "the free atom in HSE06, in our DFT code (1 atoms): 80 s on 8 vCPUs (AMD EPYC).", "the free atom in DD-PBE0, in our DFT code (1 atoms): 108 s on 8 vCPUs (AMD EPYC).", "the guest's own crystal, relaxed in r²SCAN, in our DFT code (2 atoms): 14 s on 8 vCPUs (AMD EPYC).", "the guest's own crystal, relaxed in r²SCAN+rVV10, in our DFT code (2 atoms): 18 s on 8 vCPUs (AMD EPYC).", "the guest's own crystal, relaxed in PBEsol, in our DFT code (2 atoms): 10 s on 8 vCPUs (AMD EPYC)."]}